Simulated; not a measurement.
{"property": "capture of carriers at a defect's level", "host": "monoclinic HfO₂", "formula": "HfO2", "space_group": "P2_1/c", "defect": "an interstitial F next to an interstitial H", "symbol": "F_i–H_i", "level": "(-1/-2)", "method": "Every value is calculated by DFT, and not measured, in our plane-wave PAW DFT code. Each is under its method's name: the screened hybrid HSE06; DD-r²SCAN, which is r²SCAN with a share of 1/ε∞ = 0.22 of unscreened exact exchange; the middle-range hybrid HISS; or plain r²SCAN, whose gap is too narrow. The cell has 144 sites, on r²SCAN's lattice, with one mean-value k-point and smooth cutoffs centred on 510 eV (HSE06 and HISS) and 570 eV (DD-r²SCAN and r²SCAN). Each charge's start came from a search of many sites, shapes and spins in r²SCAN and HSE06, on an earlier build. HSE06 relaxed those starts. To find two states that a downhill path joins, one charge's structure is then given the other charge and relaxed. Each method relaxed both states at those spins, and followed each along the line through the minima, with closed shells kept unpolarised. Lower electronic states were searched for at both minima's structures, and not at the other points. The points take a looser SCF tolerance than the default, which moved a test's energy by under 0.2 meV. Where the carrier leaves its orbital on the defect, the difference of the two curves is extended as a straight line. Levels have Kumagai and Oba's correction (Phys. Rev. B 89, 195205), and count from that method's own band edges. The ions beyond the cell are added, as a second vibration that a point charge displaces, to the relaxation energies, Huang–Rhys factors, light, barriers and cross-sections. Cross-sections follow Alkauskas, Yan and Van de Walle (Phys. Rev. B 90, 075202), on each method's anharmonic curves. All take HSE06's electron–phonon coupling with the bands within 26 meV of the edge, uncorrected for the cell's charge, and a point charge's Sommerfeld factor at HSE06's harmonic mean mass. That analysis is by our own code. There is no spin–orbit coupling, dispersion term, vibrational entropy or narrowing of the gap by vibrations.", "lab_check": {"result": "This kind missed most of the marks that were set before it was compared with measurements. Only its levels passed. The figures are HSE06's, mostly for Si, Ge and GaN, and no gate oxide or silicon nitride was checked.", "levels": "Passed in HSE06 and DD-r²SCAN, and missed in the other two. 55 of 57 were found, and missed by 0.13 eV on average (10% of the gap), and by up to 0.67. DD-r²SCAN's missed by 0.13, HISS's by 0.18 and r²SCAN's by 0.28. Differences within a host missed by 0.14 eV, which is 90% of their mean size, though those over 0.2 eV had the right sign in 93% of pairs. The only three in oxides (Ga₂O₃ and ZnO) were all about 0.4 eV too shallow (34 to 71% of their depth). HSE06's gaps of GaN and AlN are 8% too narrow, and the other hybrids' 5 to 16% too wide. Oxides' gaps may be further off.", "relaxation_energies": "Missed. 20 were too large by 0.17 eV on average (53% of the measured mean), as an offset and not a factor, and the other hybrids' were larger still. In GaN about 0.07 eV of that comes from how the measured ones are defined. Changes within a host were good to 28%, and those over 0.1 eV had the right sign in 96% of pairs. Ten phonon energies were 37% too low, largely as they leave out the ions beyond the cell.", "light": "Missed. All 16 energies were too low, by 0.45 eV on average (17%; DD-r²SCAN's missed by 12% and HISS's by 11%) and by up to 1.3 in ZnO, though changes over 0.2 eV within a host all had the right sign. Ten widths in GaN were within 11% on average, but their order was unreliable.", "cross_sections": "Missed badly. 30 of 44 got a value. The 16 that release under three times their relaxation energy were off by a median factor of 10, and by up to 10⁵. The other 14 were off by a median factor of about 6,000, and by up to 10¹⁰ or more, nearly all too low, as were all 7 at attractive centres.", "barriers": "Missed. The cross-sections' own had a value for only 11, which missed by 0.02 eV on average, or as much as their size. Of the 16 classical barriers on the curves, 8 were under 0.1 eV, and the rest were 0.12 to 2.3 eV. So a high barrier or a small cross-section here doesn't show that the real capture is slow."}, "known_error": "A random sample, of 69 levels of 25 defects, was repeated in HSE06 in a cell about twice as large, at one k-point. In gaps over 2 eV the levels moved by 0.3% of the gap on average, the relaxation energies by 1.5% of their mean and the barriers by 5% of theirs. In narrower gaps those were 1.3%, 7% and 27%, the last mostly in a few cases. Cross-sections typically moved under twofold, but at worst by over 10⁵ (in Ge). By the later, fuller set of those repeats, about one in nine distances between the minima, and one in seven Huang–Rhys factors, moved by 10% or more. Searching 26 crossings in all coordinates changed their barriers by about 20% of their mean, and lowered 5 by over 0.1 eV. In a small cell, VASP's HSE06 repeated 172 sums of the two relaxation energies to 0.3% of their mean in the wider gaps, and to 0.5% in the narrower. In one more it ended in another electronic state, and was 55% higher. A barrier that rests on an extended curve is rough. Searching 61 defects again, with three times the random moves, found a lower state at 7 of their 183 stable charges (4%).", "definitions": "Q is the mass-weighted distance along the straight line from the higher charge's minimum (x = 0) to the lower's (x = 1). A charge's relaxation energy is its energy at the other's structure above its own minimum. Its phonon energy is from the cell's curvature along Q about that minimum, and its Huang–Rhys factor counts the phonons in its relaxation. A barrier on the curves is the least classical energy at which the two states meet, with the carrier at its band's edge. Tunnelling or a crossing off the line can make a real activation energy far lower, and a repulsive centre's field adds to it. Marcus's is (released − λ)²/4λ, for the mean relaxation energy λ, where the two are within twofold. A capture is inverted if it releases more than the final charge's relaxation energy. Light's energies are vertical ones, between the level and that band's edge. They're given where they lie in the gap and both charges keep the carrier on the defect, and don't show that it glows. A width is at half height, for a Gaussian. It takes one vibration along the line for all those in the cell, and so is narrower than they would give wherever soft and stiff ones both take part. A cross-section is for direct capture by many phonons alone, into one final structure, and is the coefficient over √(3kT/m), with the density-of-states mass. It leaves out capture through excited or hydrogen-like states, other vibrations, Auger capture and light, so a real one can be far larger. The carrier is taken to be in its band, though many oxides trap holes by themselves. A host's atom between the sites, with an empty site beside it, has sometimes just swung aside by about 1 Å, with its bonds whole. A small v is a vacancy.", "notes_with_values_in_HSE06_unless_they_name_another_method": ["In this host HSE06 traps a hole with no defect, about 0.11 eV from its band's edge. So a defect binds one only by as much as its level is deeper than that.", "Some of these results are doubtful; see the notes after them."], "band_gap_eV": {"HSE06": 5.72, "DD-r²SCAN": 6.58, "HISS": 6.58, "r²SCAN": 4.59}, "level_above_valence_band_eV": {"HSE06": 2.77, "DD-r²SCAN": 3.27, "HISS": 3.36, "r²SCAN": 2.07}, "distance_between_the_minima_u½Å": {"HSE06": 3.39, "DD-r²SCAN": 3.44, "HISS": 3.48, "r²SCAN": 3.38}, "longest_move_of_an_atom_Å": {"HSE06": 0.43, "DD-r²SCAN": 0.44, "HISS": 0.48, "r²SCAN": 0.42}, "part_of_each_relaxation_energy_from_ions_beyond_the_cell_eV": 0.28, "states": [{"charge": -1, "net_spin_μB": 1, "structure_in_HSE06": "One H lies between the sites, with 1 O at 1.67 Å. One F lies between the sites, with 3 Hf at 2.13 to 2.49 Å and 6 O at 2.25 to 2.58 Å. Those two atoms are 4.52 Å apart.", "relaxation_energy_eV": {"HSE06": 1.62, "DD-r²SCAN": 1.73, "HISS": 1.83, "r²SCAN": 1.46}, "phonon_energy_meV": {"HSE06": 31, "DD-r²SCAN": 32, "HISS": 33, "r²SCAN": 30}, "Huang_Rhys_factor": {"HSE06": 46.0, "DD-r²SCAN": 49.0, "HISS": 51.0, "r²SCAN": 43.0}}, {"charge": -2, "net_spin_μB": 0, "structure_in_HSE06": "One H lies between the sites, with 2 Hf at 1.98 to 1.99 Å and 4 O at 2.12 to 2.28 Å. One F lies between the sites, with 3 Hf at 2.13 to 2.48 Å and 6 O at 2.25 to 2.58 Å. Those two atoms are 4.70 Å apart.", "relaxation_energy_eV": {"HSE06": 2.12, "DD-r²SCAN": 2.19, "HISS": 2.25, "r²SCAN": 1.99}, "phonon_energy_meV": {"HSE06": 39, "DD-r²SCAN": 39, "HISS": 40, "r²SCAN": 38}, "Huang_Rhys_factor": {"HSE06": 51.0, "DD-r²SCAN": 52.0, "HISS": 52.0, "r²SCAN": 49.0}}], "electron_capture": {"reaction": "F_i–H_i(-1) + e⁻ → F_i–H_i(-2)", "centre": "repulsive", "energy_released_eV": {"HSE06": 2.95, "DD-r²SCAN": 3.31, "HISS": 3.21, "r²SCAN": 2.51}, "barrier_rests_on_an_extended_curve_in": "r²SCAN", "barrier_on_the_curves_eV": {"HSE06": 0.08, "r²SCAN": 0.03}, "Marcus's_barrier_eV": {"HSE06": 0.16, "DD-r²SCAN": 0.23, "HISS": 0.17, "r²SCAN": 0.09}, "emitted_light_eV": {"HSE06": 0.84, "DD-r²SCAN": 1.12, "HISS": 0.96, "r²SCAN": 0.52}, "its_width_at_0_K_eV": {"DD-r²SCAN": 0.69, "HISS": 0.69}, "absorbed_light_that_frees_the_carrier_eV": {"HSE06": 4.57, "DD-r²SCAN": 5.04, "HISS": 5.05, "r²SCAN": 3.97}, "doubts_on_the_cross_section": "With the coupling at F_i–H_i(-1) instead, HSE06 gives 2.6e-18 cm².", "direct_multiphonon_cross_section_at_300_K_cm²": {"HSE06": 1.1e-19, "DD-r²SCAN": 1.5e-20, "HISS": 4.8e-20, "r²SCAN": 4.1e-19}, "its_range_among_the_hybrids_in_decades": 0.9, "in_HSE06": {"coupling_eV_per_u½Å": 0.0022, "coupling_taken_at": "F_i–H_i(-2)", "Sommerfeld_factor_at_300_K": 0.009, "coefficient_at_300_K_cm³_per_s": 9.9e-13, "cross_section_cm²": {"150 K": 1.2e-20, "450 K": 3.2e-19}, "its_activation_energy_near_300_K_eV": 0.08}}, "hole_capture": {"reaction": "F_i–H_i(-2) + h⁺ → F_i–H_i(-1)", "centre": "attractive", "energy_released_eV": {"HSE06": 2.77, "DD-r²SCAN": 3.27, "HISS": 3.36, "r²SCAN": 2.07}, "barrier_rests_on_an_extended_curve_in": "HSE06 and r²SCAN", "Marcus's_barrier_eV": {"HSE06": 0.11, "DD-r²SCAN": 0.22, "HISS": 0.21, "r²SCAN": 0.02}, "emitted_light_eV": {"HSE06": 1.15, "DD-r²SCAN": 1.54, "HISS": 1.53, "r²SCAN": 0.62}, "its_width_at_0_K_eV": {"HSE06": 0.55, "DD-r²SCAN": 0.57, "HISS": 0.6}, "absorbed_light_that_frees_the_carrier_eV": {"HSE06": 4.88, "DD-r²SCAN": 5.46, "HISS": 5.62, "r²SCAN": 4.06}, "doubts_on_the_cross_section": "With the coupling at F_i–H_i(-2) instead, HSE06 gives 3.7e-18 cm². An attractive centre often captures much faster through its hydrogen-like states. A value over 1.4e-14 cm² passes what s-wave scattering allows at 300 K, so it only shows that the capture is very fast.", "direct_multiphonon_cross_section_at_300_K_cm²": {"HSE06": 2.9e-16, "DD-r²SCAN": 1.8e-18, "HISS": 4.7e-18, "r²SCAN": 5.6e-14}, "its_range_among_the_hybrids_in_decades": 2.2, "in_HSE06": {"coupling_eV_per_u½Å": 0.023, "coupling_taken_at": "F_i–H_i(-1)", "Sommerfeld_factor_at_300_K": 30.0, "coefficient_at_300_K_cm³_per_s": 1.9e-09, "cross_section_cm²": {"150 K": 1.8e-16, "450 K": 6.7e-16}, "its_activation_energy_near_300_K_eV": 0.04}}, "agreement_between_methods": {"the_level_lies": {"in the gap's lower half": "HSE06, DD-r²SCAN and r²SCAN", "in the gap's upper half": "HISS"}, "the_lower_barrier_on_the_curves_is": {"the electron's": "HSE06, DD-r²SCAN, HISS and r²SCAN"}, "the_electron's_capture_is": {"inverted": "HSE06, DD-r²SCAN, HISS and r²SCAN"}, "the_hole's_capture_is": {"inverted": "HSE06, DD-r²SCAN, HISS and r²SCAN"}, "range_of_λ_among_the_hybrids_as_percent_of_its_mean": 9}, "atoms_in_HSE06": {"orbital_that_takes_the_carrier": "By Löwdin's projections at x = 0.5 and one k-point, which can make like atoms differ, it has 36% on H1 (mostly s), 17% on O1 (mostly p), 12% on Hf2 (mostly d), 6% on O7 (mostly p) and 6% on Hf4 (mostly d), and 2% on the half of the atoms that is furthest from the defect.", "bonds_and_near_distances_that_change_most_Å_from_-1_to_-2": ["H1–O1 1.67 → 2.12", "Hf5–H1 2.848 → 2.444", "Hf4–H1 2.340 → 1.986", "Hf2–H1 2.164 → 1.984", "Hf4–O9 2.228 → 2.357", "Hf6–O7 2.204 → 2.084", "Hf4–O10 2.109 → 2.211"], "columns": "atom | place at x = 0, in Å from the defect's middle | move to x = 1, in Å | moments at x = 0 and 1, in μB | Bader charges likewise", "nearest_atoms": ["H1 | 0.50 1.28 1.79 | 0.40 0.17 0.01 | 0.34 0.00 | -0.06 -0.53", "F1 | -0.50 -1.28 -1.79 | 0.01 0.02 0.02 | 0.00 0.00 | -0.81 -0.81", "O1 | -0.31 2.02 3.05 | -0.17 0.17 0.19 | 0.20 0.00 | -1.30 -1.35", "Hf1 | -1.49 -1.26 0.10 | 0.00 0.01 0.01 | 0.00 0.00 | 2.79 2.78", "Hf2 | 1.33 1.37 -0.20 | 0.01 0.01 0.07 | 0.14 0.00 | 2.70 2.68", "O2 | 2.05 -0.18 1.12 | 0.03 -0.05 -0.02 | 0.05 0.00 | -1.41 -1.40", "O3 | 0.34 -0.19 -3.58 | 0.00 0.00 0.00 | 0.00 0.00 | -1.34 -1.34", "O4 | 0.28 3.04 0.37 | 0.02 0.04 -0.06 | 0.05 0.00 | -1.34 -1.34", "Hf3 | -1.03 0.84 -2.42 | 0.01 0.01 0.01 | 0.00 0.00 | 2.78 2.78", "O5 | -0.51 0.53 -0.34 | 0.00 0.01 0.03 | 0.02 0.00 | -1.34 -1.35", "Hf4 | 0.94 3.52 2.31 | -0.04 -0.15 -0.04 | 0.03 0.00 | 2.76 2.69", "O6 | -0.81 -0.65 2.06 | 0.01 0.03 0.00 | 0.01 0.00 | -1.36 -1.36", "O7 | 2.55 2.40 1.35 | 0.17 0.05 -0.05 | 0.04 0.00 | -1.41 -1.40", "O8 | -2.28 -2.79 -1.24 | 0.01 0.00 0.00 | 0.00 0.00 | -1.39 -1.40", "Hf5 | 3.15 0.90 2.75 | -0.06 0.02 -0.04 | 0.02 0.00 | 2.77 2.76", "O9 | 2.03 5.07 1.13 | 0.02 0.01 -0.02 | 0.00 0.00 | -1.41 -1.40", "O10 | 1.58 4.95 3.72 | 0.01 -0.04 -0.01 | 0.00 0.00 | -1.41 -1.41", "Hf6 | 3.58 3.92 0.14 | 0.01 0.01 -0.02 | 0.01 0.00 | 2.77 2.76"]}, "curves_in_HSE06": {"columns": "x | Q in u½Å | the cell's energy in eV above its own minimum, of F_i–H_i(-1) | of F_i–H_i(-2). Brackets mark a point that the curve leaves out, as one charge's electrons are changing their state there or before it, and a dash one that wasn't obtained.", "points": ["-1.51 | -5.14 | 2.374 | –", "-1.07 | -3.62 | 1.370 | (4.948)", "-0.68 | -2.31 | 0.585 | (4.073)", "-0.32 | -1.09 | 0.136 | 2.937", "0.00 | 0.00 | 0.000 | 1.832", "0.25 | 0.85 | 0.084 | 1.076", "0.50 | 1.70 | 0.339 | 0.493", "0.75 | 2.55 | 0.759 | 0.126", "1.00 | 3.39 | 1.335 | 0.000", "1.26 | 4.29 | 2.092 | 0.145", "1.54 | 5.22 | (2.976) | 0.602", "1.82 | 6.17 | – | 1.398", "2.12 | 7.19 | – | 2.593"]}, "host_crystal": {"primitive_cell_Å": ["5.1136 0.0000 -0.0068", "0.0000 5.1816 0.0000", "-0.8647 0.0000 5.2237"], "supercell_matrix": [[-1, 2, -1], [1, 2, 1], [2, -1, -1]], "nearest_image_Å": 12.4, "means_over_directions_in_r²SCAN": {"optical_permittivity": 4.55, "static_permittivity": 17.6, "mean_longitudinal_optical_phonon_meV": 83}, "masses_of_one_band_and_valley_in_HSE06": {"electron": {"density_of_states": 1.6, "harmonic_mean": 1.3}, "hole": {"density_of_states": 3.1, "harmonic_mean": 2.7}}}, "notes_on_the_results": {"notes_with_values_in_HSE06_unless_they_name_another_method": ["This F_i–H_i(-1) lies 0.56 eV above the lowest that was found at that charge, and so is metastable. The level between the two charges' lowest states is at 3.33 eV from the valence band's edge.", "F_i–H_i(-1) is never the lowest charge (a negative U), by at least 1.13 eV: 0 and -2 are equal at 4.46 eV from the valence band's edge.", "In the search for starts this pair at -2 lay above its separated parts at every Fermi level, so there it isn't bound, and would last only while they can't move."]}, "run_times": ["HSE06 relaxation and search for lower electronic states in our DFT code, 4 runs (146 atoms): 473 to 2,086 s each on 32 vCPUs (AMD EPYC, Intel Xeon).", "HSE06 in our DFT code: both charges' relaxations, the points of both curves, and the searches for lower electronic states (146 atoms): 10,976 s on 32 vCPUs (Intel Xeon).", "HSE06 relaxation of the perfect supercell, and band edges in the primitive cell, in our DFT code (144 atoms): 19 s on one H200.", "HSE06 electron–phonon couplings with the band edges in our DFT code (146 atoms): 9,549 s on 32 vCPUs (AMD EPYC 9755).", "DD-r²SCAN in our DFT code: both charges' relaxations, the points of both curves, and the searches for lower electronic states (146 atoms): 8,335 s on 32 vCPUs (Intel Xeon).", "DD-r²SCAN relaxation of the perfect supercell, and band edges in the primitive cell, in our DFT code (144 atoms): 26 s on one H200.", "HISS in our DFT code: both charges' relaxations, the points of both curves, and the searches for lower electronic states (146 atoms): 12,365 s on 32 vCPUs (Intel Xeon).", "HISS relaxation of the perfect supercell, and band edges in the primitive cell, in our DFT code (144 atoms): 49 s on one H200.", "r²SCAN in our DFT code: both charges' relaxations, the points of both curves, and the searches for lower electronic states (146 atoms): 798 s on 32 vCPUs (AMD EPYC).", "r²SCAN relaxation of the perfect supercell, and band edges in the primitive cell, in our DFT code (144 atoms): 21 s on 32 vCPUs (AMD EPYC)."]}